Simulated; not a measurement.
{"formula": "C18H19NO2", "space_group": "P-1", "property": "spin–orbit splittings at the band edges", "method": {"name": "r²SCAN with spin–orbit coupling", "program": "dft", "known_error": "In our tests on 11 semiconductors with no atom heavier than tellurium, r²SCAN's split-off energies were typically 5% under the measured ones (in Carrier and Wei, arXiv:cond-mat/0403409), while its gaps are usually too narrow, and its spin splittings have had only one test against measurement (Sakano et al., arXiv:1205.3005)."}, "notes": ["The bands, and so the gap, were made self-consistent with spin–orbit coupling, with no atom moved.", "The crystal has an inversion, which with time reversal keeps every level twofold, so no band's spins are split.", "Coordinates of k are in the reciprocal axes of the conventional cell.", "The remaining notes are on the crystal's structure and ground state.", "In a crystal of molecules, the gap in r²SCAN+rVV10 was typically 35 to 45% narrower than by G₀W₀ in our tests."], "values": {"r²SCAN_gap_without_the_coupling_eV": 3.39, "r²SCAN_gap_with_the_coupling_eV": 3.39, "valence_top_at": "zone-boundary point k = (0.5, 0, 0)", "conduction_bottom_at": "zone-boundary point k = (0.5, 0, 0)", "valence_spin_splitting_meV": 0, "valence_spin_splitting_coefficient_α_eV_Å": 0, "conduction_spin_splitting_meV": 0, "conduction_spin_splitting_coefficient_α_eV_Å": 0}, "structure": {"cell": {"a": 7.811, "b": 8.568, "c": 11.408, "alpha": 74.74, "beta": 77.29, "gamma": 89.54}, "sites": [["C", "2i", 0.0317, 0.2827, 0.1137], ["C", "2i", 0.0206, 0.7433, 0.4874], ["C", "2i", 0.04, 0.1176, 0.1235], ["C", "2i", 0.0998, 0.6235, 0.562], ["C", "2i", 0.1125, 0.9832, 0.8302], ["C", "2i", 0.1132, 0.8902, 0.4231], ["C", "2i", 0.1286, 0.6528, 0.8496], ["C", "2i", 0.1959, 0.71, 0.1412], ["C", "2i", 0.2696, 0.6509, 0.575], ["C", "2i", 0.2725, 0.919, 0.7934], ["C", "2i", 0.2814, 0.7536, 0.8019], ["C", "2i", 0.2839, 0.9166, 0.4335], ["C", "2i", 0.3534, 0.516, 0.6496], ["C", "2i", 0.3623, 0.798, 0.5099], ["C", "2i", 0.375, 0.6377, 0.1399], ["C", "2i", 0.3752, 0.5395, 0.2725], ["C", "2i", 0.4569, 0.6895, 0.7666], ["C", "2i", 0.4784, 0.2298, 0.9101], ["H", "2i", 0.0314, 0.5075, 0.6117], ["H", "2i", 0.0527, 0.9844, 0.3644], ["H", "2i", 0.112, 0.2776, 0.5221], ["H", "2i", 0.1071, 0.1121, 0.8214], ["H", "2i", 0.0903, 0.6158, 0.1686], ["H", "2i", 0.1509, 0.3603, 0.0791], ["H", "2i", 0.1353, 0.5238, 0.8589], ["H", "2i", 0.1657, 0.0678, 0.0959], ["H", "2i", 0.17, 0.7827, 0.2084], ["H", "2i", 0.1906, 0.788, 0.0497], ["H", "2i", 0.2612, 0.4536, 0.3084], ["H", "2i", 0.3546, 0.0304, 0.3806], ["H", "2i", 0.3505, 0.2778, 0.9009], ["H", "2i", 0.3912, 0.9968, 0.7565], ["H", "2i", 0.3702, 0.6202, 0.3326], ["H", "2i", 0.393, 0.5549, 0.0798], ["H", "2i", 0.4711, 0.171, 1.0085], ["H", "2i", 0.4969, 0.8172, 0.5158], ["H", "2i", 0.5029, 0.1384, 0.858], ["O", "2i", 0.3333, 0.3765, 0.6457], ["O", "2i", 0.4128, 0.2553, 0.212], ["N", "2i", 0.4689, 0.556, 0.7171]], "relaxed_in": "r²SCAN+rVV10", "starting_structure": "a measured one from the Crystallography Open Database"}, "ground_state": {"method": "r²SCAN+rVV10", "program": "dft", "energy_above_hull_meV_per_atom": 152, "magnetic_order": "none"}, "notes_on_the_results": {"notes": ["Without the coupling, neither edge is a threefold level that lies clear of the other bands, so no split-off energy is given.", "The remaining notes are on the crystal's structure and ground state.", "Its volume ends 6% smaller than in the measured structure from which it began. The calculation leaves out thermal and zero-point expansion."]}, "run_times": {"this_property": ["r²SCAN single point, 2 runs (80 atoms): 17 s (18 k-points) and 38 s (72 k-points) on 16 vCPUs (Intel Xeon).", "r²SCAN single point with band energies, 3 runs (80 atoms, 18 k-points): from 25 s (bands at 24 k-points) to 56 s (bands at 92 k-points) on 16 vCPUs (Intel Xeon), summing to 1.8 min.", "r²SCAN+SOC single point with band energies (80 atoms, 18 k-points, with a search for the band edges over many further k-points): 86 s on 16 vCPUs (Intel Xeon).", "Together these used 66 vCPU-minutes."]}}